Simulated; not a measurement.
{"reaction": "Nb(NtBu)(OiPr)3 → Nb(NtBu)(OH)(OiPr)2 + propene", "what": "Loss of an alkene from OiPr in (tert-butylimido)triisopropoxoniobium, in the gas", "ligands": {"NtBu": "tert-butylimido", "OiPr": "isopropoxo", "OH": "hydroxo"}, "about": "Each species is calculated as one uncharged molecule in vacuum, in its lowest form found, whatever its form in a real solid, liquid or vapour. Molecules are chosen to fill series, and some have never been made.", "series": ["Loss of an alkene from OiPr in M(NtBu)(OiPr)3, in the gas", "Loss of an alkene from X in Nb(NtBu)X3, in the gas"], "method": {"program": "The DFT code, in Gaussian basis sets, with all electrons and scalar relativity (X2C).", "structures": "Shapes, conformers and spins were searched with the learned potential OrbMol-v2. The lowest few of each spin were then relaxed in PBE0-D3(BJ), which also gave the harmonic vibrations. That used x2c-TZVPPall on C and H, and the energies' basis on other atoms.", "energies": "Single points on those structures, each with a search for lower electronic states, in x2c-TZVPPall (quadruple zeta from K on) with added diffuse functions, and with no counterpoise correction. Open shells are unrestricted, and so is a singlet where that lowers it. Each species has the spin that is lowest in ωB97M-V, which is the main method. ωB97M(2) is a double hybrid.", "thermal_terms": "An ideal gas at 1 bar, of rigid rotors with PBE0-D3(BJ)'s unscaled harmonic vibrations. The entropy of modes under about 100 cm⁻¹ is damped by Grimme's formula. Only one conformer counts, so entropies and free energies of floppy molecules are rough. All the methods share these terms, and the spin–orbit shift.", "charges_and_bond_orders": "Intrinsic charges and spin populations come from the DFT code's own form of intrinsic atomic orbitals, and bond orders are Wiberg–Mayer indices in similar orbitals.", "spin_orbit_coupling": "Its shift is that of self-consistent two-component PBE0, in a triple-zeta basis with spin–orbit core potentials on heavy atoms. A light degenerate radical has its first-order lowering instead, and a free F, Cl or Br atom has its hydride's shift plus that lowering (an atom's from the DFT code's built-in PBE atom)."}, "check_against_measurements": "This kind of step is unchecked, as the check had no such case. On 16 measured enthalpies of reductive elimination (of H2, CH4, SiH4 or a halogen, mostly from groups 13 and 14), ωB97M-V is off by a mean of 11 kJ/mol (3.7%), and passes the marks that were set beforehand.", "check_of_the_search": "Of 139 random reactions that were searched again, with 2.5 times the effort and other random starts, 0 of 263 species and 2 of 32 saddles came out over 4 kJ/mol lower. The largest fall in a barrier was 41 kJ/mol (13%). The reaction enthalpies moved by a mean of 0.1 kJ/mol (0.04%). That leaves out 1 whose repeat hadn't ended.", "products_less_reactants": {"enthalpy_at_298_K_kJ_per_mol": {"ωB97M-V": 77.1, "PBE0-D3(BJ)": 86.2, "r²SCAN-D4": 79.5, "ωB97M(2)": 79.1}, "agreement": "The 4 values agree on its sign. They span 9 kJ/mol, or 12% of ωB97M-V's.", "its_parts_kJ_per_mol": {"ωB97M-V electronic energy": 89.1, "spin–orbit shift": 0.0, "PBE0-D3(BJ) zero-point energy": -15.2, "heating to 298 K": 3.3}, "PBE0-D3(BJ)_entropy_at_298_K_J_per_mol_K": 210, "ωB97M-V_Gibbs_energy_at_1_bar_kJ_per_mol": {"298 K": 14, "500 K": -30, "700 K": -75}, "D3(BJ)_dispersion's_part_of_PBE0's_value_kJ_per_mol": 24.7}, "barrier": {"path": "One step, in the reactant's spin, in which a hydrogen moves from the alkyl group's second carbon to the ligand's donor atom, whose bond to that group breaks. No other mechanism was searched, and one may be faster.", "search": "It's the lowest found in 48 tries with the learned potential OrbMol-v2, refined in PBE0-D3(BJ). Only the potential's own saddle, which lies close by, was followed downhill to both sides.", "check_against_measurements": "This kind of step is unchecked, as the check had no such case. A check on 9 measured activation energies (of β-hydride elimination from alkyls of B, Al and Ga, and of the decay of SiH4, Si2H6 and GeH4) missed its marks, as only 5 gave a saddle in PBE0. With ωB97M-V added for such saddles, 9 of the same cases give one, and ωB97M-V is off by a mean of 10 kJ/mol (6.3%), and most on Si2H6, whose saddle lies under its products. Its changes between like molecules are 83% off, and too few are clear for a verdict.", "from_the_separate_reactants_to_the_saddle_without_tunnelling": {"enthalpy_at_298_K_kJ_per_mol": {"ωB97M-V": 262.2, "PBE0-D3(BJ)": 256.8, "r²SCAN-D4": 239.9, "ωB97M(2)": 261.3}, "agreement": "The 4 values agree on its sign. They span 22 kJ/mol, or 8% of ωB97M-V's.", "its_parts_kJ_per_mol": {"ωB97M-V electronic energy": 282.6, "spin–orbit shift": 0.0, "PBE0-D3(BJ) zero-point energy": -21.3, "heating to 298 K": 0.9}, "PBE0-D3(BJ)_entropy_at_298_K_J_per_mol_K": 18, "ωB97M-V_Gibbs_energy_at_1_bar_kJ_per_mol": {"298 K": 257, "500 K": 253, "700 K": 250}, "D3(BJ)_dispersion's_part_of_PBE0's_value_kJ_per_mol": -0.7}, "saddle_in_PBE0-D3(BJ)": {"imaginary_wavenumber_cm⁻¹": 1622, "breaking": [{"bond": "C–H", "length_Å": 1.272, "order": 0.48}, {"bond": "O–C", "length_Å": 2.085, "order": 0.3}], "forming": [{"bond": "O–H", "length_Å": 1.413, "order": 0.25}], "moving_hydrogen's_intrinsic_charge_e": 0.34, "centre's_intrinsic_charge_e": 1.55, "atoms_Å": "Nb 0.000 0.000 0.000; C 0.167 3.882 0.334; C -0.539 2.884 1.255; C -0.017 3.045 2.683; C -2.045 3.146 1.229; N -0.281 1.555 0.794; H -0.007 4.910 0.659; H 1.243 3.698 0.333; H -0.204 3.772 -0.687; H -0.502 2.325 3.345; H -0.215 4.051 3.062; H 1.059 2.869 2.720; H -2.434 3.010 0.218; H -2.562 2.450 1.891; H -2.270 4.164 1.556; C -2.014 -0.921 2.896; C -2.358 -1.418 1.505; C -3.560 -0.700 0.923; O -1.255 -1.285 0.645; H -1.154 -1.463 3.294; H -1.762 0.141 2.857; H -2.855 -1.058 3.578; H -2.582 -2.491 1.560; H -3.776 -1.072 -0.080; H -4.444 -0.847 1.547; H -3.357 0.372 0.856; C 2.245 1.431 -2.546; C 1.034 1.092 -3.314; C 0.023 2.021 -3.607; O -0.177 0.242 -1.846; H 3.005 1.742 -3.274; H 2.067 2.267 -1.870; H 2.631 0.579 -1.990; H 1.024 0.135 -3.820; H -0.487 1.367 -2.642; H -0.605 1.843 -4.471; H 0.184 3.054 -3.320; C 2.236 -0.533 2.722; C 2.797 -0.348 1.324; C 3.412 1.026 1.139; O 1.793 -0.574 0.363; H 3.020 -0.429 3.475; H 1.788 -1.523 2.823; H 1.466 0.218 2.916; H 3.571 -1.108 1.152; H 4.194 1.206 1.880; H 3.853 1.123 0.146; H 2.641 1.791 1.253"}}, "rates": {"method": "Transition-state theory for this one path, with no tunnelling or recrossing. It's capped where the step or its reverse would outrun the collisions of hard spheres 5 Å across. It's the forward rate alone, in the high-pressure limit, so a small molecule at a reactor's pressure can be far slower, and a surface far faster. The rates aren't checked against measurements, and an error of 10 kJ/mol changes one 8-fold at 300 °C. The methods share their entropies, whose error can be tenfold too, and isn't in the spread.", "200 °C": {"log10_of_the_rate_per_s": {"ωB97M-V": -15.0, "PBE0-D3(BJ)": -14.4, "r²SCAN-D4": -12.6, "ωB97M(2)": -14.9}, "spread_across_methods_in_powers_of_ten": 2.5, "in_ωB97M-V": {"set_by": "the saddle", "ΔH_kJ_per_mol": 263, "log10_of_the_prefactor_of_exp(−ΔH/RT)_per_s": 14.0}}, "300 °C": {"log10_of_the_rate_per_s": {"ωB97M-V": -9.9, "PBE0-D3(BJ)": -9.4, "r²SCAN-D4": -7.9, "ωB97M(2)": -9.8}, "spread_across_methods_in_powers_of_ten": 2.0, "in_ωB97M-V": {"set_by": "the saddle", "ΔH_kJ_per_mol": 263, "log10_of_the_prefactor_of_exp(−ΔH/RT)_per_s": 14.1}}, "400 °C": {"log10_of_the_rate_per_s": {"ωB97M-V": -6.3, "PBE0-D3(BJ)": -5.9, "r²SCAN-D4": -4.6, "ωB97M(2)": -6.2}, "spread_across_methods_in_powers_of_ten": 1.7, "in_ωB97M-V": {"set_by": "the saddle", "ΔH_kJ_per_mol": 264, "log10_of_the_prefactor_of_exp(−ΔH/RT)_per_s": 14.2}}}, "species": [{"species": "Nb(NtBu)(OiPr)3", "name": "(tert-butylimido)triisopropoxoniobium", "formula": "C13H30NNbO3", "spin": "singlet", "starts_relaxed": {"by the learned potential": 80, "by DFT, until clearly higher": 2}, "in_PBE0-D3(BJ)": {"bonds_to_the_centre": [{"ligand": "NtBu", "count": 1, "distances_Å": {"Nb–N": 1.758}, "bond_order": 1.99, "relaxed_force_constant_N_per_m": 700, "ligand's_intrinsic_charge_e": -0.44}, {"ligand": "OiPr", "count": 3, "distances_Å": {"Nb–O": 1.897}, "bond_order": 0.91, "relaxed_force_constant_N_per_m": 359, "ligand's_intrinsic_charge_e": -0.37}], "angles_degrees": {"N–Nb–O": [110], "O–Nb–O": [109]}, "centre's_charge_e": {"intrinsic": 1.56, "Bader": 2.61}, "dipole_moment_D": 1.57, "highest_filled_level_eV": -6.95, "orbital_gap_eV": 6.71, "zero_point_energy_kJ_per_mol": 1106.8, "entropy_at_298_K_J_per_mol_K": 686, "strongest_harmonic_infrared_bands_[cm⁻¹,km/mol]": [[578, 220], [1023, 442], [1169, 744], [1324, 205], [3132, 355]], "atoms_Å": "Nb 0.000 0.000 0.000; C 0.190 3.948 0.371; C -0.641 2.916 1.132; C -0.289 2.971 2.618; C -2.127 3.216 0.946; N -0.353 1.605 0.624; H 0.012 4.952 0.764; H 1.254 3.725 0.462; H -0.071 3.944 -0.689; H -0.846 2.213 3.171; H -0.531 3.951 3.035; H 0.776 2.789 2.767; H -2.403 3.143 -0.107; H -2.735 2.506 1.509; H -2.364 4.224 1.297; C -2.607 -0.737 2.492; C -2.678 -1.249 1.067; C -3.694 -0.493 0.232; O -1.411 -1.183 0.458; H -1.867 -1.301 3.064; H -2.314 0.315 2.496; H -3.574 -0.831 2.989; H -2.956 -2.310 1.087; H -3.715 -0.885 -0.786; H -4.694 -0.583 0.659; H -3.429 0.566 0.189; C 1.398 1.854 -2.928; C 0.179 0.955 -2.989; C -1.116 1.740 -3.045; O 0.172 0.078 -1.888; H 1.449 2.501 -3.806; H 1.355 2.484 -2.036; H 2.310 1.257 -2.884; H 0.249 0.325 -3.884; H -1.213 2.363 -2.153; H -1.971 1.064 -3.086; H -1.142 2.386 -3.925; C 2.063 -0.340 3.090; C 2.631 -0.323 1.685; C 3.279 1.002 1.338; O 1.621 -0.633 0.755; H 2.846 -0.159 3.830; H 1.603 -1.306 3.303; H 1.302 0.436 3.195; H 3.384 -1.117 1.599; H 4.097 1.227 2.025; H 3.675 0.980 0.322; H 2.540 1.804 1.402"}}, {"species": "Nb(NtBu)(OH)(OiPr)2", "name": "(tert-butylimido)(hydroxo)diisopropoxoniobium", "formula": "C10H24NNbO3", "spin": "singlet", "starts_relaxed": {"by the learned potential": 48, "by DFT, until clearly higher": 2}, "in_PBE0-D3(BJ)": {"bonds_to_the_centre": [{"ligand": "NtBu", "count": 1, "distances_Å": {"Nb–N": 1.749}, "bond_order": 2.04, "relaxed_force_constant_N_per_m": 718, "ligand's_intrinsic_charge_e": -0.41}, {"ligand": "OH", "count": 1, "distances_Å": {"Nb–O": 1.923}, "bond_order": 0.89, "relaxed_force_constant_N_per_m": 339, "ligand's_intrinsic_charge_e": -0.42}, {"ligand": "OiPr", "count": 2, "distances_Å": {"Nb–O": 1.896}, "bond_order": 0.91, "relaxed_force_constant_N_per_m": 364, "ligand's_intrinsic_charge_e": -0.38}], "angles_degrees": {"N–Nb–O": [107, 108, 109], "O–Nb–O": [110, 111]}, "centre's_charge_e": {"intrinsic": 1.58, "Bader": 2.61}, "dipole_moment_D": 2.34, "highest_filled_level_eV": -7.15, "orbital_gap_eV": 6.73, "zero_point_energy_kJ_per_mol": 882.2, "entropy_at_298_K_J_per_mol_K": 632, "strongest_harmonic_infrared_bands_[cm⁻¹,km/mol]": [[623, 211], [1026, 296], [1160, 307], [1329, 272], [3133, 224]], "atoms_Å": "Nb 0.000 0.000 0.000; C 3.756 -0.505 -1.174; C 2.482 -0.242 -1.976; C 2.618 1.064 -2.756; C 2.224 -1.399 -2.940; N 1.377 -0.136 -1.069; H 4.619 -0.592 -1.838; H 3.661 -1.432 -0.606; H 3.937 0.311 -0.473; H 3.460 1.014 -3.451; H 2.781 1.900 -2.074; H 1.711 1.261 -3.330; H 1.311 -1.220 -3.512; H 2.106 -2.333 -2.389; H 3.054 -1.511 -3.641; O 0.349 -0.990 1.611; H 1.134 -1.486 1.836; C -3.218 -1.837 -2.110; C -1.846 -1.202 -2.196; C -1.789 -0.087 -3.221; O -1.500 -0.703 -0.923; H -3.963 -1.086 -1.839; H -3.229 -2.621 -1.352; H -3.500 -2.276 -3.069; H -1.113 -1.972 -2.470; H -2.499 0.701 -2.960; H -0.788 0.347 -3.254; H -2.035 -0.462 -4.217; C -0.112 4.112 1.065; C 0.243 3.104 -0.008; C -0.314 3.486 -1.364; O -0.255 1.841 0.374; H 0.288 3.801 2.031; H -1.197 4.200 1.155; H 0.296 5.095 0.820; H 1.336 3.032 -0.082; H -0.037 2.741 -2.113; H 0.073 4.455 -1.684; H -1.404 3.544 -1.320"}}, {"species": "propene", "name": "propene", "formula": "C3H6", "smiles": "C=CC", "spin": "singlet"}], "run_times": ["search over shapes, conformers and spins, with the learned potential OrbMol-v2, 3 runs (9 to 48 atoms): 18 to 701 s each on 4 vCPUs (AMD EPYC, Intel Xeon).", "PBE0-D3(BJ) relaxations and vibrations, in the DFT code (48 atoms): 983 s on 32 vCPUs (Intel Xeon).", "single points in four functionals, with PBE0's charges and bond orders, in the DFT code, 2 runs (48 atoms): 281 to 333 s each on 32 vCPUs (AMD EPYC).", "PBE0-D3(BJ) relaxations and vibrations, in the DFT code (39 atoms): 2,281 s on 16 vCPUs (Intel Xeon).", "single points in four functionals, with PBE0's charges and bond orders, in the DFT code (39 atoms): 374 s on 16 vCPUs (AMD EPYC).", "PBE0-D3(BJ) relaxations and vibrations, in the DFT code (9 atoms): 12 s on 4 vCPUs (AMD EPYC).", "single points in four functionals, with PBE0's charges and bond orders, in the DFT code (9 atoms): 27 s on 4 vCPUs (AMD EPYC).", "PBE0 single points without and with spin–orbit coupling, in the DFT code, 3 runs (39 to 48 atoms): 50 to 78 s each on 16 vCPUs (AMD EPYC).", "PBE0 single points without and with spin–orbit coupling, in the DFT code (9 atoms): 4 s on 4 vCPUs (AMD EPYC).", "search for the saddle point, with the learned potential OrbMol-v2 (48 atoms): 993 s on 4 vCPUs (Intel Xeon).", "PBE0-D3(BJ) saddle search and vibrations, in the DFT code (48 atoms): 382 s on 32 vCPUs (AMD EPYC)."]}